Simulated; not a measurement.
{"formula": "FePtSbO6", "space_group": "P-31c", "property": "lattice thermal conductivity", "of": {"temperature_K": 600}, "method": {"name": "the phonons' Boltzmann equation with three-phonon, four-phonon and isotope scattering but none by spins, and wave-like tunnelling between branches, on forces from r²SCAN+U", "program": "The DFT code, phono3py 4.13 and FourPhonon 1.3, with our own scripts for the force constants", "known_error": "In our test of r²SCAN near 300 K on 44 crystals that are bonded in three dimensions, it lay typically 13% above single crystals' measured values and 50% above polycrystals', and one in ten was off by a factor of 2. None of those was a metal or a magnet, or held hydrogen."}, "notes": ["The crystal is taken as perfectly ordered, and any mixing of its elements on one kind of site, as in a solid solution, would usually lower the conductivity, and greatly if their masses differ widely.", "The conductivity is a mean over directions, for the perfect lattice as it is at 0 K, whether or not that survives to this temperature.", "The force constants were fitted to the forces in 78 randomly displaced supercells, with Born charges found by perturbation theory with PBEsol+U, on the crystal as relaxed in that, with a U of 3.5 eV on Fe.", "The forces are those of the antiferromagnetic state that was calculated, at 0 K. Heat that the spins carry is left out, and so is their scattering of phonons. That scattering would lower the lattice's part, above all where the spins are disordered. In our test at 300 K, MnF₂, MnO and MnTe, and NiO and Fe₂O₃ with a U, came out at 0.7 to 1.4 times their measured conductivities, but Cr₂O₃ at 3.4 times.", "The strongest bonds set the cubic forces' share, which says little of a loosely held atom.", "The carriers' medians are weighted by the heat that each mode carries, and that of the free path needn't be the product of the other two. These medians follow whichever modes still carry the heat, so more scattering can raise them.", "Branches are counted from the lowest at each wavevector.", "The phonons' mesh has 405 wavevectors, and a listed mode's share of the heat is that of all its equivalent wavevectors together. The modes nearest Γ also stand for the longer waves that the mesh misses, so their shares, and those of the lowest frequencies, depend on the mesh.", "Tunnelling between branches is in the conductivity, and is left out of the shares of the heat and of the medians.", "The heat capacity and the diffusivity too are the vibrations' alone.", "Wavevectors q are in the reciprocal axes of the conventional cell.", "The values leave out spin–orbit coupling.", "The remaining notes are on the crystal's structure and ground state.", "In our tests on oxides, the gap in r²SCAN with a U missed measured ones by 0.5 eV on average, and was about as often too wide as too narrow.", "r²SCAN+U can choose the wrong magnetic order, or give one to a crystal that really has none."], "structure": {"cell": {"a": 5.134, "c": 8.672}, "sites": [["Fe", "2b", 0, 0, 0], ["Pt", "2c", "1/3", "2/3", 0.25], ["Sb", "2d", "2/3", "1/3", 0.25], ["O", "12i", 0.0025, 0.3404, 0.6277]], "relaxed_in": "r²SCAN+U (U = 2.5 eV on Fe)", "starting_structure": "a calculated one from the Alexandria database"}, "values": {"conductivity_W_per_m_K": 6.4, "conductivity_by_axis_W_per_m_K": {"a": 7.0, "b": 7.0, "c": 5.1}, "isotopically_pure_conductivity_W_per_m_K": 6.4, "conductivity_in_100_nm_grains_W_per_m_K": 4.9, "conductivity_by_axis_within_one_100_nm_grain_W_per_m_K": {"a": 5.3, "b": 5.3, "c": 4.0}, "frequency_below_which_heat_is_carried_in_100_nm_grains_cm-1": {"50%": 100, "90%": 301}, "percent_of_heat_by_the_lowest_three_branches_in_100_nm_grains": 54, "lattice_thermal_diffusivity_mm2_per_s": 1.8, "isochoric_heat_capacity_MJ_per_m3_K": 3.45, "heat_carriers": {"median_free_path_nm": 20, "median_speed_km_per_s": 3.0, "median_lifetime_ps": 6.0, "percent_of_heat_capacity_that_carries_half_the_heat": 1.2}, "frequency_below_which_heat_is_carried_cm-1": {"50%": 84, "90%": 245}, "percent_of_heat_by_frequency_cm-1": {"0 to 50": 19, "50 to 100": 41, "100 to 150": 21, "150 to 200": 6, "200 to 250": 3, "250 to 300": 2, "300 to 350": 3, "350 to 400": 2, "over 400": 3}, "percent_of_heat_by_branch": {"1": 20, "2": 22, "3": 21, "4": 4, "5": 8, "6": 3, "7 to 54": 21}, "modes_that_carry_the_most_heat": [{"branch": 3, "at": "q = (1/9, 0, 0)", "equivalent_wavevectors": 6, "frequency_cm-1": 56, "speed_km_per_s": 6.6, "lifetime_ps": 16, "percent_of_heat": 6.9}, {"branch": 1, "at": "q = (1/9, 0, 1/5)", "equivalent_wavevectors": 12, "frequency_cm-1": 34, "speed_km_per_s": 3.0, "lifetime_ps": 42, "percent_of_heat": 6.6}, {"branch": 2, "at": "q = (1/9, 0, 0)", "equivalent_wavevectors": 6, "frequency_cm-1": 33, "speed_km_per_s": 3.9, "lifetime_ps": 33, "percent_of_heat": 5.0}, {"branch": 3, "at": "q = (1/9, 0, 1/5)", "equivalent_wavevectors": 12, "frequency_cm-1": 71, "speed_km_per_s": 6.0, "lifetime_ps": 5.3, "percent_of_heat": 3.2}, {"branch": 3, "at": "q = (0, 0, 1/5)", "equivalent_wavevectors": 2, "frequency_cm-1": 39, "speed_km_per_s": 5.0, "lifetime_ps": 35, "percent_of_heat": 2.9}, {"branch": 2, "at": "q = (1/9, 0, 1/5)", "equivalent_wavevectors": 12, "frequency_cm-1": 40, "speed_km_per_s": 3.8, "lifetime_ps": 9.8, "percent_of_heat": 2.3}, {"branch": 5, "at": "q = (2/9, 0, 1/5)", "equivalent_wavevectors": 12, "frequency_cm-1": 115, "speed_km_per_s": 5.2, "lifetime_ps": 5.0, "percent_of_heat": 1.8}, {"branch": 3, "at": "q = (1/9, 1/9, 0)", "equivalent_wavevectors": 6, "frequency_cm-1": 95, "speed_km_per_s": 6.0, "lifetime_ps": 6.0, "percent_of_heat": 1.6}], "heat_capacity_weighted_anharmonic_linewidth_percent_of_frequency": 1.8, "cubic_forces_at_classical_thermal_displacements_percent_of_harmonic": 17, "four_phonon_percent_of_heat_carrying_phonons_scattering": 7, "tunnelling_percent_of_conductivity": 10}, "ground_state": {"method": "r²SCAN+U", "program": "dft", "energy_above_hull_meV_per_atom": 64, "magnetic_order": "antiferromagnetic"}, "notes_on_the_results": {"notes": ["The conductivity would be 8% higher without four-phonon scattering, and unchanged in the relaxation-time approximation.", "Our own correction for the longest sound waves, which phono3py's mesh samples poorly, gives 11% of the conductivity.", "The grains' walls are taken to scatter every phonon. The conductivity in grains includes 0.61 W/(m K) of tunnelling, which was calculated again with the walls' scattering added to the modes' widths. The values by axis within one grain include tunnelling.", "Tunnelling isn't calculated again for the mean values without four-phonon scattering and with one isotope of each element, but is held at 0.61 W/(m K).", "By the fitted force constants, the lowest optical mode at Γ is 102 cm⁻¹, moving the atoms mostly perpendicular to c, with 54% of its kinetic energy on Pt, 29% on Sb and 18% on O; and the lowest mode of the waves that double the cell, at A, is 66 cm⁻¹, moving the atoms mostly perpendicular to c, with 45% of its kinetic energy on Pt, 26% on Sb and 19% on O. A mode can be low because its atoms are heavy, so these shares needn't show which atom is held most loosely.", "A separate calculation of its harmonic spectrum, by frozen waves, found no imaginary mode at its own wavevectors."]}, "run_times": {"this_property": ["Drawing of randomly displaced supercells: 2 s on 4 vCPUs (Intel Xeon).", "r²SCAN+U single point, 54 runs (spin-polarised): from 29 s (54 atoms, 2×2×2 k-mesh) to 10 min (90 atoms, 8 k-points) on 4 vCPUs, summing to 97 min.", "r²SCAN+U single point, 25 runs (spin-polarised): from 14 s (72 atoms, 2×2×2 k-mesh) to 2.1 min (90 atoms, 2×2×2 k-mesh) on 16 vCPUs, summing to 15 min.", "r²SCAN+U single point, 3 runs (spin-polarised): from 4 s (72 atoms, 8 k-points) to 4 s (54 atoms, 3×3×3 k-mesh) on one H100 GPU, summing to 12 s.", "PBEsol+U single point (18 atoms, 48 k-points, spin-polarised): 7 s on 4 vCPUs (Intel Xeon 6975P-C).", "PBEsol+U single point (18 atoms, 245 k-points, spin-polarised): 13 s on 16 vCPUs (AMD EPYC).", "PBEsol+U relaxation (18 atoms, 48 k-points, spin-polarised, 6 steps): 27 s on 4 vCPUs (Intel Xeon Platinum 8259CL).", "PBEsol+U single point with band energies, 3 runs (18 atoms, 245 k-points, spin-polarised): from 18 s (bands at 21 k-points) to 72 s (bands at 53 k-points) on 4 vCPUs, summing to 2.0 min.", "PBEsol+U DFPT permittivity and Born charges with their ground state (18 atoms, 144 k-points, further k-points of its own for the field's response, spin-polarised): 2.8 min on 4 vCPUs (Intel Xeon 6975P-C).", "phono3py and FourPhonon, phonon Boltzmann transport with three-phonon scattering and randomly sampled four-phonon processes, after a fit of force constants to given forces (18 atoms, 405 three-phonon q-points): 2.9 min on 16 vCPUs (Intel Xeon).", "Together these used 12 vCPU-hours and 12 s of an H100."]}}